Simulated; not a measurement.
{"series": "The ions of the hydroxyl compounds ROH, in the gas", "what_changes": "the group R", "about": "These values are gathered from the members' own records, and the series may have further members that aren't given here. A pair of members is compared in the methods that have both. The methods disagree on it if two put it in opposite orders, each by more than any stated margin, and it's otherwise too close to tell if one is within that margin. Signs are counted likewise. A percentage is null where the mean size is within the margin. Agreement between methods doesn't show that they're right.", "quantities": [{"quantity": "the vertical ionisation energy, in eV", "methods_and_checks": ["Single points in PySCF, in a triple-zeta basis with diffuse functions (quadruple zeta for CCSD(T)), on ωB97X-D3(BJ) structures, with a shared spin–orbit shift and, unless the value is vertical, zero-point energy. A member may never have been made. The check that follows covers only the members that are marked as within it. On 58 measured vertical ionisation energies of main-group molecules (all closed-shell, and mostly halides, hydrides and organics), ωB97M-V is off by a mean of 0.14 eV (1.3%), which passes the limit of 3% that was set beforehand, as do its trends."], "members": [{"member": "H2O (water)", "note": "It's within the check.", "ωB97M-V": 12.65, "PBE0-D3(BJ)": 12.58, "r²SCAN-D4": 12.54, "B2GP-PLYP-D3(BJ)": 12.65, "CCSD(T)": 12.71}, {"member": "MeOH (methanol)", "note": "It's within the check.", "ωB97M-V": 10.93, "PBE0-D3(BJ)": 10.82, "r²SCAN-D4": 10.71, "B2GP-PLYP-D3(BJ)": 11.04, "CCSD(T)": 11.09}, {"member": "EtOH (ethanol)", "note": "It's within the check.", "ωB97M-V": 10.61, "PBE0-D3(BJ)": 10.46, "r²SCAN-D4": 10.29, "B2GP-PLYP-D3(BJ)": 10.77, "CCSD(T)": 10.83}, {"member": "nPrOH (1-propanol)", "note": "It's within the check.", "ωB97M-V": 10.5, "PBE0-D3(BJ)": 10.31, "r²SCAN-D4": 10.11, "B2GP-PLYP-D3(BJ)": 10.67, "CCSD(T)": 10.72}, {"member": "iPrOH (isopropanol)", "note": "It's within the check.", "ωB97M-V": 10.37, "PBE0-D3(BJ)": 10.2, "r²SCAN-D4": 10.03, "B2GP-PLYP-D3(BJ)": 10.53, "CCSD(T)": 10.58}, {"member": "nBuOH (1-butanol)", "note": "It's within the check.", "ωB97M-V": 10.39, "PBE0-D3(BJ)": 10.09, "r²SCAN-D4": 9.78, "B2GP-PLYP-D3(BJ)": 10.59, "CCSD(T)": 10.63}, {"member": "tBuOH (tert-butanol)", "note": "It's within the check.", "ωB97M-V": 10.18, "PBE0-D3(BJ)": 9.99, "r²SCAN-D4": 9.83, "B2GP-PLYP-D3(BJ)": 10.33, "CCSD(T)": 10.38}, {"member": "HOCH2CH2OH (ethylene glycol)", "note": "It's within the check.", "ωB97M-V": 10.51, "PBE0-D3(BJ)": 10.27, "r²SCAN-D4": 9.97, "B2GP-PLYP-D3(BJ)": 10.66, "CCSD(T)": 10.71}, {"member": "phenol", "note": "It's within the check.", "ωB97M-V": 8.54, "PBE0-D3(BJ)": 8.49, "r²SCAN-D4": 8.41, "B2GP-PLYP-D3(BJ)": 8.62, "CCSD(T)": 8.7}], "agreement": {"margin": 0.05, "all methods": {"on_each_member's_sign": {"agree": 9, "disagree": 0}, "on_each_pair's_order": {"agree": 32, "disagree": 2, "too_close_to_tell": 2}}, "PBE0-D3(BJ) against ωB97M-V": {"on_each_member's_sign": {"agree": 9, "disagree": 0}, "on_each_pair's_order": {"agree": 34, "disagree": 0, "too_close_to_tell": 2}, "mean_difference": -0.163, "mean_absolute_difference_as_percent_of_the_mean_size": 1.6, "mean_absolute_difference_in_changes_between_members_as_percent_of_their_mean_size": 8.9}, "r²SCAN-D4 against ωB97M-V": {"on_each_member's_sign": {"agree": 9, "disagree": 0}, "on_each_pair's_order": {"agree": 32, "disagree": 1, "too_close_to_tell": 3}, "mean_difference": -0.334, "mean_absolute_difference_as_percent_of_the_mean_size": 3.2, "mean_absolute_difference_in_changes_between_members_as_percent_of_their_mean_size": 18.7}, "B2GP-PLYP-D3(BJ) against ωB97M-V": {"on_each_member's_sign": {"agree": 9, "disagree": 0}, "on_each_pair's_order": {"agree": 34, "disagree": 0, "too_close_to_tell": 2}, "mean_difference": 0.131, "mean_absolute_difference_as_percent_of_the_mean_size": 1.2, "mean_absolute_difference_in_changes_between_members_as_percent_of_their_mean_size": 6.1}, "CCSD(T) against ωB97M-V": {"on_each_member's_sign": {"agree": 9, "disagree": 0}, "on_each_pair's_order": {"agree": 34, "disagree": 0, "too_close_to_tell": 2}, "mean_difference": 0.186, "mean_absolute_difference_as_percent_of_the_mean_size": 1.8, "mean_absolute_difference_in_changes_between_members_as_percent_of_their_mean_size": 5.3}}}, {"quantity": "the adiabatic ionisation energy, in eV", "methods_and_checks": ["Single points in PySCF, in a triple-zeta basis with diffuse functions (quadruple zeta for CCSD(T)), on ωB97X-D3(BJ) structures, with a shared spin–orbit shift and, unless the value is vertical, zero-point energy. A member may never have been made. Each ion has the lowest form that any start reached. Other isomers weren't searched for, and may lie lower. The check that follows covers only the members that are marked as within it. On 34 measured adiabatic ionisation energies of main-group molecules (mostly small hydrides, halides and alkyls, and none of Ga, In, Sn or Zn), ωB97M-V is off by a mean of 0.16 eV (1.6%), which passes the limit of 3% that was set beforehand, as do its trends."], "members": [{"member": "H2O (water)", "ωB97M-V": 12.48, "PBE0-D3(BJ)": 12.4, "r²SCAN-D4": 12.36, "B2GP-PLYP-D3(BJ)": 12.48, "CCSD(T)": 12.54}, {"member": "MeOH (methanol)", "note": "It's within the check.", "ωB97M-V": 10.59, "PBE0-D3(BJ)": 10.48, "r²SCAN-D4": 10.38, "B2GP-PLYP-D3(BJ)": 10.72, "CCSD(T)": 10.81}, {"member": "EtOH (ethanol)", "note": "It's within the check.", "ωB97M-V": 10.17, "PBE0-D3(BJ)": 10.06, "r²SCAN-D4": 9.93, "B2GP-PLYP-D3(BJ)": 10.2, "CCSD(T)": 10.35}, {"member": "nPrOH (1-propanol)", "note": "It's within the check.", "ωB97M-V": 9.74, "PBE0-D3(BJ)": 9.61, "r²SCAN-D4": 9.44, "B2GP-PLYP-D3(BJ)": 9.77, "CCSD(T)": 9.94}, {"member": "iPrOH (isopropanol)", "note": "It's within the check.", "ωB97M-V": 9.84, "PBE0-D3(BJ)": 9.7, "r²SCAN-D4": 9.56, "B2GP-PLYP-D3(BJ)": 9.87, "CCSD(T)": 10.03}, {"member": "nBuOH (1-butanol)", "note": "nBuOH⁺ has 1 stretched or broken C–H bond (2.01 Å) and 1 new O–H contact at a bonding distance (1.01 Å). So this value isn't comparable with an intact ion's.", "ωB97M-V": 9.41, "PBE0-D3(BJ)": 9.26, "r²SCAN-D4": 9.17, "B2GP-PLYP-D3(BJ)": 9.41, "CCSD(T)": 9.51}, {"member": "tBuOH (tert-butanol)", "note": "It's within the check.", "ωB97M-V": 9.6, "PBE0-D3(BJ)": 9.45, "r²SCAN-D4": 9.29, "B2GP-PLYP-D3(BJ)": 9.62, "CCSD(T)": 9.79}, {"member": "HOCH2CH2OH (ethylene glycol)", "note": "It's within the check.", "ωB97M-V": 9.51, "PBE0-D3(BJ)": 9.36, "r²SCAN-D4": 9.2, "B2GP-PLYP-D3(BJ)": 9.54, "CCSD(T)": 9.72}, {"member": "phenol", "note": "It's within the check.", "ωB97M-V": 8.32, "PBE0-D3(BJ)": 8.28, "r²SCAN-D4": 8.22, "B2GP-PLYP-D3(BJ)": 8.42, "CCSD(T)": 8.48}], "agreement": {"margin": 0.05, "all methods": {"on_each_member's_sign": {"agree": 9, "disagree": 0}, "on_each_pair's_order": {"agree": 35, "disagree": 0, "too_close_to_tell": 1}}, "PBE0-D3(BJ) against ωB97M-V": {"on_each_member's_sign": {"agree": 9, "disagree": 0}, "on_each_pair's_order": {"agree": 36, "disagree": 0}, "mean_difference": -0.118, "mean_absolute_difference_as_percent_of_the_mean_size": 1.2, "mean_absolute_difference_in_changes_between_members_as_percent_of_their_mean_size": 3.5}, "r²SCAN-D4 against ωB97M-V": {"on_each_member's_sign": {"agree": 9, "disagree": 0}, "on_each_pair's_order": {"agree": 35, "disagree": 0, "too_close_to_tell": 1}, "mean_difference": -0.234, "mean_absolute_difference_as_percent_of_the_mean_size": 2.4, "mean_absolute_difference_in_changes_between_members_as_percent_of_their_mean_size": 7.5}, "B2GP-PLYP-D3(BJ) against ωB97M-V": {"on_each_member's_sign": {"agree": 9, "disagree": 0}, "on_each_pair's_order": {"agree": 36, "disagree": 0}, "mean_difference": 0.0411, "mean_absolute_difference_as_percent_of_the_mean_size": 0.4, "mean_absolute_difference_in_changes_between_members_as_percent_of_their_mean_size": 3.9}, "CCSD(T) against ωB97M-V": {"on_each_member's_sign": {"agree": 9, "disagree": 0}, "on_each_pair's_order": {"agree": 36, "disagree": 0}, "mean_difference": 0.168, "mean_absolute_difference_as_percent_of_the_mean_size": 1.7, "mean_absolute_difference_in_changes_between_members_as_percent_of_their_mean_size": 4.9}}}, {"quantity": "the peak of the total cross section for ionisation by electrons, in Å²", "methods_and_checks": ["The binary-encounter-Bethe (BEB) model, on PySCF's Hartree–Fock orbitals with its threshold moved to DFT's ionisation energy, or on G₀W₀'s levels from ωB97X-D3(BJ). Both have core potentials beyond Ne. On 13 measured peak cross sections of main-group molecules (etchants, CO2 and halides of Si, Ga, Ge and Sn), BEB on Hartree–Fock's levels is off by a mean of 1.54 Å² (20.6%), and it misses the limits that were set beforehand (20% in values, 50% in their differences, and 85% of those with the right sign). On those 13, BEB on G₀W₀'s levels is off by 22.7%, and misses the limits too. On 7 more (alcohols, oxides of nitrogen and C2H2), which are too few to judge, the two are off by 12.5% and 20.6%, or 16.1% and 19.5% with a rough value for SiMe4."], "members": [{"member": "H2O (water)", "BEB on Hartree–Fock's levels": 2.36, "BEB on G₀W₀'s levels": 2.49}, {"member": "MeOH (methanol)", "BEB on Hartree–Fock's levels": 4.81, "BEB on G₀W₀'s levels": 5.14}, {"member": "EtOH (ethanol)", "BEB on Hartree–Fock's levels": 7.29, "BEB on G₀W₀'s levels": 7.91}, {"member": "nPrOH (1-propanol)", "BEB on Hartree–Fock's levels": 9.84, "BEB on G₀W₀'s levels": 10.8}, {"member": "iPrOH (isopropanol)", "BEB on Hartree–Fock's levels": 9.7, "BEB on G₀W₀'s levels": 10.6}, {"member": "nBuOH (1-butanol)", "BEB on Hartree–Fock's levels": 12.4, "BEB on G₀W₀'s levels": 13.7}, {"member": "tBuOH (tert-butanol)", "BEB on Hartree–Fock's levels": 12.2, "BEB on G₀W₀'s levels": 13.5}, {"member": "HOCH2CH2OH (ethylene glycol)", "BEB on Hartree–Fock's levels": 8.48, "BEB on G₀W₀'s levels": 9.43}, {"member": "phenol", "BEB on Hartree–Fock's levels": 13.9, "BEB on G₀W₀'s levels": 15.7}], "agreement": {"BEB on G₀W₀'s levels against BEB on Hartree–Fock's levels": {"on_each_member's_sign": {"agree": 9, "disagree": 0}, "on_each_pair's_order": {"agree": 36, "disagree": 0}, "mean_difference": 0.921, "mean_absolute_difference_as_percent_of_the_mean_size": 10.2, "mean_absolute_difference_in_changes_between_members_as_percent_of_their_mean_size": 13.7}}}, {"quantity": "the mean static electronic polarisability, in Å³", "methods_and_checks": ["ωB97M-V without its VV10 term, in PySCF, with all electrons in x2c-TZVPPall and diffuse functions. The polarisability is the electronic part alone, from the dipole in small static fields. The check that follows covers only the members that are marked as within it. On 16 measured polarisabilities (of hydrides, halides, three metallocenes and OsO4), ωB97M-V is off by a mean of 0.31 Å³ (3.6%), which passes the limit of 6% that was set beforehand, as do its trends."], "members": [{"member": "H2O (water)", "note": "It's within the check.", "ωB97M-V": 1.37}, {"member": "MeOH (methanol)", "note": "It's within the check.", "ωB97M-V": 3.15}, {"member": "EtOH (ethanol)", "note": "It's within the check.", "ωB97M-V": 4.98}, {"member": "nPrOH (1-propanol)", "note": "It's within the check.", "ωB97M-V": 6.75}, {"member": "iPrOH (isopropanol)", "note": "It's within the check.", "ωB97M-V": 6.78}, {"member": "nBuOH (1-butanol)", "note": "It's within the check.", "ωB97M-V": 8.69}, {"member": "tBuOH (tert-butanol)", "note": "It's within the check.", "ωB97M-V": 8.63}, {"member": "HOCH2CH2OH (ethylene glycol)", "note": "It's within the check.", "ωB97M-V": 5.62}, {"member": "phenol", "note": "It's within the check.", "ωB97M-V": 11.2}]}]}